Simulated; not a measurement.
{"formula": "B2AsP", "space_group": "P-4m2", "property": "point defect", "of": {"defect": "interstitial H"}, "method": {"name": "r²SCAN supercell at one k-point, searched from several starting structures in PBEsol, corrected for its size, and set against HSE06's band edges", "program": "VASP 6.6.1, with our DFT code for the band edges and the permittivity, and pydefect 0.10.1 for the correction", "known_error": "Hydrogen's levels were 0.07 eV from measured ones on average in eight semiconductors; formation energies were 0.5 eV off for Schottky and Frenkel pairs, nearly all in halides, and a like calculation of neutral oxygen vacancies was 0.8 eV off."}, "notes": ["Charges from +1 to −1 were calculated, in a supercell of 68 atoms whose images lie 9.9 Å apart. There, at one mean-value k-point, away from Γ, VASP relaxed twelve defect structures with PBEsol, and then, with r²SCAN, the best at each charge that the defect held. A relaxation stops, often at its first step in the second functional, once it is predicted to gain under 4 meV more in the first or 8 meV in the second, and that gain is counted. One that runs out of steps may have up to 50 meV left. The size correction (after Kumagai and Oba) uses a static permittivity of 9.1 to 9.2 by axis.", "H₂ is taken as no richer than at 1000 K and 1 bar, and all else is at 0 K.", "Only its likeliest places were calculated, so a lower one may have been missed. Only the nearest neighbours are listed, so longer bonds may be left out.", "The remaining notes are on the crystal's structure and ground state.", "The gap in r²SCAN is typically 20 to 30% too narrow, by our tests."], "values": {"host_band_gap_eV": 1.8, "stable_charges": [1, 0, -1], "transition_levels": [{"charges": "+1/0", "above_valence_band_eV": 0.67, "below_conduction_band_eV": 1.14}, {"charges": "0/-1", "above_valence_band_eV": 1.59, "below_conduction_band_eV": 0.21}], "formation_energy_with_fermi_level_at_valence_band_top_eV": {"+1": 2.33, "0": 3.0, "-1": 4.59}, "formation_energy_with_fermi_level_in_mid_gap_eV": 3.0, "growth_for_these_energies": {"favours_the_defect": "most", "chemical_potentials_from_elements_at_0_K_eV": {"H": -0.71}, "in_equilibrium_with": ["H₂ gas at 1000 K and 1 bar"]}, "unpaired_electrons": {"+1": 0, "0": 1, "-1": 0}, "capture_of_a_carrier": {"charge_before": 1, "captures": "electron", "zero_phonon_line_eV": 1.14, "relaxation_energy_eV": 0.25, "mean_phonon_energy_meV": 123, "huang_rhys_factor": 2.0, "classical_barrier_to_nonradiative_capture_eV": 0.79, "emission_peak_if_radiative_eV": 0.89, "emission_width_at_300_K_eV": 0.41}}, "structure": {"cell": {"a": 3.293, "c": 4.661}, "sites": [["B", "2g", 0, 0.5, 0.2624], ["As", "1a", 0, 0, 0], ["P", "1c", 0.5, 0.5, 0.5]], "relaxed_in": "r²SCAN", "starting_structure": "a calculated one from the Alexandria database"}, "ground_state": {"method": "r²SCAN", "program": "our DFT code", "energy_above_hull_meV_per_atom": 29, "magnetic_order": "none"}, "notes_on_the_results": {"notes": ["Aligned by the mean electrostatic potential, HSE06's valence-band top lies 0.34 eV below r²SCAN's, and its conduction-band bottom 0.16 eV above r²SCAN's, whose gap is 1.31 eV with the supercell's settings. Unless it is said below, a deep level stays put while those edges move, so its depth changes by that edge's shift.", "At a charge of +1, it has 1 B at 1.31 Å and 1 P at 1.47 Å. At a charge of 0, with one unpaired electron and 64% of the atoms' spin on one P and one B, it has 1 B at 1.25 Å. At a charge of −1, it has 1 B at 1.25 Å.", "At a charge of +1 the defect can capture an electron from the conduction-band bottom, which frees 1.14 eV. The atoms then move, by 1.1 amu^½ Å in mass-weighted distance, and give 0.25 eV to phonons, so the emission peaks at 0.89 eV. By the forces that set off that motion, the phonons' mean energy is 123 meV, and so the Huang–Rhys factor is 2.0. That makes the band 0.41 eV wide at half its height in the cold, and 0.41 eV at 300 K. The two states' parabolas cross 0.79 eV up, which is the classical barrier to capture without light. Any error in HSE06's gap passes into these energies. Stiff modes rule the phonons' mean energy, so the Huang–Rhys factor is a lower bound. In our tests in GaN, this method's emission peaks were 0.15 to 0.9 eV too low."]}, "run_times": {"this_property": ["Our DFT code, r²SCAN single point (4 atoms, 245 k-points): 5 s on 4 vCPUs (Intel Xeon).", "Our DFT code, HSE06 single point with band energies (4 atoms, 256 k-points, bands at 3 k-points): 16 s on 16 vCPUs (Intel Xeon).", "Our DFT code, r²SCAN single point with band energies (4 atoms, 567 k-points, bands at 4 k-points): 7 s on 4 vCPUs (Intel Xeon).", "Our DFT code, r²SCAN DFPT Γ-point phonons, permittivity and Born charges with their ground state (4 atoms, 490 k-points, 1,690-point k-mesh for the density and further k-points of its own for the field's response): 53 s on 4 vCPUs (AMD EPYC).", "pydefect, finite-size charge corrections, 13 runs: 2 to 3 s each on 4 vCPUs (AMD EPYC), summing to 29 s.", "Its runs, timed or not, include those on the perfect crystal, and any on an element, but not those behind its hull of competing phases."]}}